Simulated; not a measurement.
{"formula": "Ba2ZnZrSe5", "space_group": "Cmc2_1", "property": "Bader charges", "method": {"name": "r²SCAN+rVV10, with Bader's analysis of the density", "program": "our DFT code", "known_error": "In our tests on over 100 crystals, our DFT code's and VASP's mean charges of an element differed by 0.01 e in the median, and by about 0.3 e at most, in perchlorates, where our DFT code's match a calculation with all the electrons."}, "notes": ["Sites are numbered by element in the order of the structure's list, and are given only where an element's atoms differ by 0.05 e or more.", "A Bader charge is not an oxidation state: in a salt it's usually smaller, and in an alloy it also counts how the atoms share the space.", "Our own script averages the atoms' charges, and gives any maximum of the density on a bond between two like atoms of a non-metal or metalloid to those atoms."], "caution": "The crystal's structure or ground state is in some doubt; see the notes after the results.", "structure": {"cell": {"a": 4.127, "b": 18.56, "c": 13.041}, "sites": [["Ba", "4a", 0, 0.1136, 0], ["Ba", "4a", 0, 0.1264, 0.3765], ["Zn", "4a", 0, 0.4417, 0.2457], ["Zr", "4a", 0, 0.2073, 0.6737], ["Se", "4a", 0, 0.0594, 0.6427], ["Se", "4a", 0, 0.2891, 0.0371], ["Se", "4a", 0, 0.3056, 0.3153], ["Se", "4a", 0, 0.3476, 0.6851], ["Se", "4a", 0, 0.4995, 0.408]], "relaxed_in": "r²SCAN+rVV10", "starting_structure": "a calculated one from the Alexandria database"}, "values": {"mean_charges_e": {"Ba": 1.44, "Zn": 0.78, "Zr": 2.07, "Se": -1.15}, "charges_of_unlike_sites_e": {"Se1": -0.99, "Se2": -1.19, "Se3": -1.19, "Se4": -1.22, "Se5": -1.15}, "mean_basin_volumes_Å3": {"Ba": 26.4, "Zn": 14.7, "Zr": 13.9, "Se": 33.7}}, "ground_state": {"method": "r²SCAN+rVV10", "program": "our DFT code", "energy_above_hull_meV_per_atom": 24, "magnetic_order": "none"}, "notes_on_the_results": {"notes": ["The remaining notes are on the crystal's structure and ground state.", "At its size, the gap in r²SCAN+rVV10 is typically 20 to 40% too narrow, by our tests, and can be under half the real one."]}, "run_times": {"this_property": ["Our DFT code, r²SCAN+rVV10 single point with Bader charges (18 atoms, 80 k-points): 28 s on 16 vCPUs (AMD EPYC)."]}}